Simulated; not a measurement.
{"formula": "B17H17S2", "space_group": "P-1", "property": "refractive index and optical absorption", "method": {"name": "r²SCAN+rVV10 by independent particles, moved to HSE06's gap, without excitons, local fields, phonons or spin–orbit coupling", "program": "dft", "known_error": "In our tests on three crystals of molecules or rare-gas atoms the refractive index was 6 to 9% too high, partly because their relaxed cells are denser than the measured ones."}, "notes": ["The onsets rest on HSE06's gap, which is too narrow in such crystals, and leave out excitons, which lower a real edge and so take back much of that error, or reverse it. In our two tests, that gap lay 0.3 and 0.4 eV above the measured edge of absorption.", "Coordinates of k are in the reciprocal axes of the conventional cell.", "The remaining notes are on the crystal's structure and ground state.", "In a crystal of molecules, the gap in r²SCAN+rVV10 was typically 35 to 45% narrower than by G₀W₀ in our tests."], "values": {"refractive_index_at_long_wavelengths": 1.94, "electronic_permittivity": 3.77, "refractive_index_at_589_nm": 2.0, "refractive_index_at_589_nm_by_polarisation": {"at 27° from c": 1.94, "at 18° from a": 1.97, "nearly perpendicular to the ac plane": 2.07}, "birefringence_at_long_wavelengths": 0.098, "birefringence_at_589_nm": 0.127, "abbe_number": 24, "onset_of_direct_absorption_at_1_per_μm_eV": 3.98, "onset_above_band_gap_eV": 0.08, "onset_of_direct_absorption_at_10_per_μm_eV": 4.06, "direct_absorption_at_589_nm_per_μm": 0, "efficiency_of_an_ideal_solar_cell_0.5_μm_thick_by_direct_absorption_percent": 0.0}, "structure": {"cell": {"a": 6.849, "b": 9.621, "c": 11.479, "alpha": 100.58, "beta": 97.32, "gamma": 110.26}, "sites": [["B", "2i", 0.039, 0.1073, 0.2209], ["B", "2i", 0.0666, 0.7564, 0.8133], ["B", "2i", 0.0777, 0.2821, 0.3366], ["B", "2i", 0.1588, 0.6611, 0.6997], ["B", "2i", 0.1795, 0.0687, 0.7795], ["B", "2i", 0.2125, 0.2313, 0.728], ["B", "2i", 0.2193, 0.9509, 0.8665], ["B", "2i", 0.274, 0.0811, 0.6457], ["B", "2i", 0.2934, 0.2663, 0.8844], ["B", "2i", 0.3321, 0.6678, 0.2296], ["B", "2i", 0.3441, 0.8278, 0.8023], ["B", "2i", 0.3611, 0.8142, 0.6538], ["B", "2i", 0.3895, 0.0049, 0.7568], ["B", "2i", 0.4188, 0.6784, 0.082], ["B", "2i", 0.4381, 0.2738, 0.659], ["B", "2i", 0.4442, 0.8603, 0.3314], ["B", "2i", 0.4583, 0.3859, 0.8067], ["H", "2i", 0.0086, 0.6881, 0.8868], ["H", "2i", 0.0597, 0.2561, 0.6935], ["H", "2i", 0.077, 0.133, 0.3365], ["H", "2i", 0.1538, 0.5366, 0.6978], ["H", "2i", 0.19, 0.1063, 0.181], ["H", "2i", 0.1744, 0.0047, 0.5486], ["H", "2i", 0.1575, 0.5862, 0.2292], ["H", "2i", 0.2011, 0.312, 0.9533], ["H", "2i", 0.2528, 0.3756, 0.3722], ["H", "2i", 0.2608, 1.0003, 0.9731], ["H", "2i", 0.2973, 0.6001, -0.0086], ["H", "2i", 0.3473, 0.9034, 0.3978], ["H", "2i", 0.4155, 0.2208, 0.9493], ["H", "2i", 0.4468, 0.3262, 0.573], ["H", "2i", 0.4872, 0.8247, 0.8706], ["H", "2i", 0.4851, 0.517, 0.8195], ["H", "2i", 0.511, 0.8089, 0.615], ["S", "2i", 0.0995, 0.712, 0.5475], ["S", "2i", 0.325, 0.8411, 0.1583]], "relaxed_in": "r²SCAN+rVV10", "starting_structure": "a measured one from the Crystallography Open Database"}, "ground_state": {"method": "r²SCAN+rVV10", "program": "dft", "energy_above_hull_meV_per_atom": 43, "magnetic_order": "none"}, "notes_on_the_results": {"notes": ["Every transition is moved up by 0.65 eV, which makes the least direct gap 3.90 eV, as in HSE06. That is also its band gap.", "The transition across r²SCAN+rVV10's least direct gap, at the zone-boundary point k = (0, 0.5, 0), is forbidden or nearly so: its Kane energy 2|p|²/m is under 0.01 eV. The first transition at that point whose mean Kane energy is 1 eV or more lies 0.49 eV higher.", "Some polarisation reaches 1 per μm at 3.95 eV, and at 4.70 eV all of them do, a spread of 0.75 eV. The first polarisation lies at 23° from a and the last at 40° from a, 39° apart.", "Up to 11 eV, the mean ε₂, smoothed by 0.1 eV, has peaks of 2.2 at 4.5 eV and 6.4 at 10.3 eV."]}, "run_times": {"this_property": ["HSE06 single point with band energies (72 atoms, 12 k-points, bands at 6 k-points): 54 s on 32 vCPUs (Intel Xeon).", "r²SCAN+rVV10 single point with independent-particle optics (72 atoms, 24 k-points, 249 bands, k·p interpolation between the k-points): 35 s on 16 vCPUs (AMD EPYC).", "r²SCAN+rVV10 single point with independent-particle optics (72 atoms, 24 k-points, 1 k-point for the optics, 99 empty bands): 55 s on 16 vCPUs (Intel Xeon).", "Together these used 53 vCPU-minutes."]}}